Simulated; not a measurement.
{"formula": "Ca2Rh4ZnSb3", "space_group": "P-4m2", "property": "electric field gradients and quadrupole couplings", "method": {"name": "r²SCAN", "program": "dft", "known_error": "In our tests on 74 crystals, 83 quadrupole couplings of various elements lay typically 10% from the measured ones, and within 25% four times in five, though small ones can be far off."}, "notes": ["The gradients are for atoms at rest. Vzz is the tensor's principal value of largest size. A coupling is the size of eQVzz/h, for the isotope's tabulated quadrupole moment Q (Stone, IAEA, INDC(NDS)-0833, 2021). A site's number counts its element's sites in the structure's order.", "Spin–orbit coupling is left out, which can move the gradients at and beside Sb. In our tests it moved some heavy elements' by next to nothing, and Bi's in Bi₂Se₃ by over half."], "caution": "Some of these results are doubtful; see the notes after them.", "values": {"sites": {"Ca": {"Vzz_1e21_V_per_m2": 0.88, "asymmetry": 0.06, "isotope": "43Ca", "quadrupole_coupling_size_MHz": 0.867, "highest_NQR_line_MHz": 0.186}, "Rh1": {"Vzz_1e21_V_per_m2": -1.29, "asymmetry": 0.0}, "Rh2": {"Vzz_1e21_V_per_m2": 0.2, "asymmetry": 0.0}, "Rh3": {"Vzz_1e21_V_per_m2": 6.99, "asymmetry": 0.38}, "Zn": {"Vzz_1e21_V_per_m2": 1.09, "asymmetry": 0.0, "isotope": "67Zn", "quadrupole_coupling_size_MHz": 3.22, "highest_NQR_line_MHz": 0.966}, "Sb1": {"Vzz_1e21_V_per_m2": -7.45, "asymmetry": 0.0, "Vzz_axis": "along c", "isotope": "121Sb", "quadrupole_coupling_size_MHz": 97.8, "highest_NQR_line_MHz": 29.3}, "Sb2": {"Vzz_1e21_V_per_m2": -9.77, "asymmetry": 0.27, "Vzz_axis": "along c (towards a neighbouring Rh)", "isotope": "121Sb", "quadrupole_coupling_size_MHz": 128, "highest_NQR_line_MHz": 37.9}}}, "structure": {"cell": {"a": 4.318, "c": 10.844}, "sites": [["Ca", "2g", 0, 0.5, 0.258], ["Rh", "1a", 0, 0, 0], ["Rh", "1b", 0.5, 0.5, 0], ["Rh", "2g", 0, 0.5, 0.6292], ["Zn", "1c", 0.5, 0.5, 0.5], ["Sb", "1d", 0, 0, 0.5], ["Sb", "2g", 0, 0.5, 0.8639]], "relaxed_in": "r²SCAN", "starting_structure": "a calculated one from the Alexandria database"}, "ground_state": {"method": "r²SCAN", "program": "dft", "energy_above_hull_meV_per_atom": 38, "magnetic_order": "none"}, "notes_on_the_results": {"notes": ["By Löwdin's projections, Sb1's p orbital along the axis of Vzz holds 1.24 electrons, and the two across it 1.22 each on average; Sb2's p orbital along the axis of Vzz holds 1.17 electrons, and the two across it 1.16 each on average. These counts move charge from anions to cations, so they compare only between sites with like neighbours, and to about 0.03 electron. In our tests an imbalance of under 0.2 electron followed the gradient poorly.", "At Ca, Rh1, Rh2, Rh3 and Zn, a coarser mesh of k-points may change the gradient by up to a quarter, or by 0.04 × 10²¹ V/m² where it is small."]}, "run_times": {"this_property": ["r²SCAN single point with electric field gradients, 2 runs (10 atoms): 20 s (968 k-points) and 29 s (1,960 k-points) on 16 vCPUs (AMD EPYC).", "r²SCAN single point (10 atoms, 432 k-points): 51 s on 4 vCPUs (AMD EPYC).", "Together these used 16 vCPU-minutes."]}}